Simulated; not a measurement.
{"formula": "Mg3Ga", "space_group": "I4/mmm", "property": "optical response and colour of a metal", "method": {"name": "r²SCAN", "program": "dft", "known_error": "In our tests on 21 metals, its reflectance near 633 nm missed the measured one by 4 percentage points in the median, but by 19 to 28 in copper, TiN and AuAl₂, and in an earlier test by 38 in VN."}, "notes": ["The spectrum is that of independent particles, without local fields or spin–orbit coupling. The free electrons' damping isn't calculated, but taken as 0.1 eV. The transitions between bands are smeared by 0.1 eV, and their lifetimes, which would smooth peaks and dips, are left out.", "A reflectance is a flat surface's at normal incidence, and the colour is that of its mirror reflection in daylight. They and ε are means over polarisations. The film is free-standing and has that mean ε, and the sunlight is AM1.5G. The sphere is far smaller than the wavelength, and a value for a range is a mean over photon energy.", "The lowest plasmon is taken as the first energy at which ε₁ rises through zero with an ε₂ under 2, or under 5 if that zero is sharp. The strongest peak of energy loss can lie far higher. Over 8 eV ε₁ often grazes zero, so the plasmon can be many eV wide, and another zero could have counted. Its energy hasn't been tested against measurement."], "structure": {"cell": {"a": 4.319, "c": 8.694}, "sites": [["Mg", "2a", 0, 0, 0], ["Mg", "4d", 0, 0.5, 0.25], ["Ga", "2b", 0, 0, 0.5]], "relaxed_in": "r²SCAN", "starting_structure": "a calculated one from the Alexandria database"}, "values": {"unscreened_plasma_energy_of_free_electrons_eV": 7.96, "least_unscreened_plasma_energy_over_polarisations_eV": 7.83, "polarisation_of_plasmon_and_onset": "none, as they are those of the mean ε", "lowest_plasmon_eV": 12.11, "interband_onset_eV": null, "reflectance_percent": {"450 nm": 84, "550 nm": 86, "633 nm": 86, "650 nm": 86}, "permittivity_at_633_nm": {"ε1": -36, "ε2": 20}, "interband_ε2": {"0.5 eV": 34, "0.75 eV": 42, "1 eV": 53, "1.25 eV": 53, "1.5 eV": 46, "2 eV": 17, "3 eV": 5.9, "5 eV": 1.2}, "plasmonic_quality_−ε1/ε2_at_633_nm": 1.8, "colour_CIELAB": {"L*": 94, "a*": 0, "b*": 1, "C*": 1}, "sunlight_absorbed_by_an_opaque_piece_percent": 16, "daylight_through_a_10_nm_film_percent": 17, "width_of_hyperbolic_range_eV": 0.0, "absorption_of_a_small_sphere_in_water_um2_per_um3": {"400 to 700 nm": 6.1, "700 to 1350 nm": 1.9}, "mean_interband_ε2_from_800_to_2500_nm": 47}, "ground_state": {"method": "r²SCAN", "program": "dft", "energy_above_hull_meV_per_atom": 62, "magnetic_order": "none"}, "notes_on_the_results": {"notes": ["The free electrons' plasma energy is 7.96 eV (7.8 across c and 8.2 along c). With the transitions between bands, the lowest plasmon lies at 12.11 eV, where the mean ε₁ rises through zero and ε₂, with the free electrons' part, is 0.08.", "Up to 8 eV, the mean ε₂ of the transitions between bands has a local peak of 59 at 1.1 eV. It is already over 1 at 0.3 eV, the lowest energy that is looked at, so no onset is given. A clear window, in which it stays under 1 just above the plasmon, is looked for only where the plasmon lies under 5 eV.", "At 633 nm, depending on the polarisation, it reflects 85% across c and 88% along c, a contrast of 3 points.", "The absorption of a small sphere of it in water has no strong, clear peak between 0.5 and 5 eV, but rises to 130 μm² per μm³ by 5 eV. The sphere's plasmon needs ε₁ near −3.5 and a small ε₂.", "The remaining notes are on the crystal's structure and ground state.", "The crystal's relaxation began in space group Fmmm with 4 atoms in the primitive cell, and ended within 0.03 Å of the higher symmetry of space group I4/mmm.", "Another structure of this formula, one built by analogy with a form of Mg₃In, in space group R-3m, lies 27 meV per atom below the crystal."]}, "run_times": {"this_property": ["r²SCAN single point with independent-particle optics (4 atoms, 800 k-points, 400-point k-mesh for the optics, 47 bands, k·p interpolation between the k-points): 52 s on 4 vCPUs (Intel Xeon)."]}}